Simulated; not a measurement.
{"series": "Wet etching of GeH₂(OH)–SGeH₃, with 3 further water molecules", "what_changes": "the etchant", "about": "These values are gathered from the members' own records, and the series may have further members that aren't given here. A pair of members is compared in the methods that have both. The methods disagree on it if two put it in opposite orders, each by more than any stated margin, and it's otherwise too close to tell if one is within that margin. Signs are counted likewise. A percentage is null where the mean size is within the margin. Agreement between methods doesn't show that they're right.", "quantities": [{"quantity": "the free-energy barrier at 25 °C, in kJ/mol, as the largest rise from the separate reactants, their complex or an intermediate", "methods_and_checks": ["Each cluster is a free molecule, whose name gives the bond that breaks after a dash, or as atoms 1 and 2 of its SMILES, and one step's rate isn't a film's etch rate. The functionals' values are def2-TZVPD single points by PySCF 2.15.1, in SMD water unless another continuum is named, on B3LYP-D4's structures, which a learned potential proposed, and with B3LYP-D4's vibrations. Any CCSD(T) is Psi4 1.11's DLPNO, with MP2's correction to the basis limit and ωB97M-V's solvation. The separate reactants are the cluster alone, and the etchant with its waters, each at 1 mol/L but for water, which is pure. Every method's barrier is along the path whose top is the lowest found by ωB97M-V, though it may start from a minimum beside that path, and every method's highest free energy is on that same path, which needn't be the lowest by the other methods. These calculations missed their check against measurements. ωB97M-V's barriers are 13 kJ/mol (17%) off on average for molecules in water, and order 49 of 53 clearly different pairs rightly, but its differences are about as far off as the measured ones are large. Against films' etch rates it's 27 kJ/mol (30%) off for Si, Ge and their compounds, and 44 (54%) too low for metals' oxides. It orders only 24 of 35 clear pairs of films rightly, and wrongly makes nitride faster than silica in dilute HF, and Ge slower than Si in H₂O₂.", {"for": ["OH⁻", "H₃O⁺ (hydrolysis)"], "about": "Water's own path also runs in such a bath, so a barrier above water's doesn't mean that this etchant slows the step."}, {"for": ["H₃O⁺ (hydrolysis)"], "about": "H₃O⁺ has to stay beside the bond, and one of its own few waters attacks, so its barrier is probably higher than in a bath. "}, {"for": ["HCl", "HBr"], "about": "The etchant's parts start together, and the cost of bringing them together from a dilute bath is left out."}, {"for": ["H₂O₂, as an oxidant"], "about": "In our oxidations by peroxides, ωB97M-V is on average 14 kJ/mol (about 12% of the barrier) above CCSD(T) at 100 highest saddles whose O–O is over 1.7 Å, by up to 49, but on average level with it at 292 shorter ones. So a barrier with a long O–O is probably too high, and its choice between two mechanisms with unlike O–O lengths is unreliable."}, {"for": ["H₂O₂, as an oxidant", "Br₂, as an oxidant"], "about": "The products' complex is the lowest oxidised form that was found, which may lie further steps beyond the last saddle."}], "members": [{"member": "water", "note": "Associative. Its record lists a doubt.", "ωB97M-V": 92.7, "PBE0-D3(BJ)": 82.9, "r²SCAN-D4": 77.3, "LC-ωPBE-D3(BJ)": 94.1, "ωB97M-V in C-PCM": 90.8}, {"member": "OH⁻", "note": "Associative.", "ωB97M-V": 40.3, "PBE0-D3(BJ)": 48.6, "r²SCAN-D4": 43.8, "LC-ωPBE-D3(BJ)": 50.6, "ωB97M-V in C-PCM": 29.3}, {"member": "H₃O⁺ (hydrolysis)", "note": "Direct.", "ωB97M-V": 104.6, "PBE0-D3(BJ)": 96.4, "r²SCAN-D4": 90.2, "LC-ωPBE-D3(BJ)": 105.2, "ωB97M-V in C-PCM": 103.0}, {"member": "HF", "note": "Associative.", "ωB97M-V": 72.0, "PBE0-D3(BJ)": 67.1, "r²SCAN-D4": 61.1, "LC-ωPBE-D3(BJ)": 71.4, "ωB97M-V in C-PCM": 74.8}, {"member": "H₃PO₄", "note": "Direct.", "ωB97M-V": 86.2, "PBE0-D3(BJ)": 76.6, "r²SCAN-D4": 68.9, "LC-ωPBE-D3(BJ)": 85.2, "ωB97M-V in C-PCM": 82.5}, {"member": "HCl", "note": "Direct. Its zero leaves out the coming together of Cl⁻ and H₃O⁺ from a dilute bath, whose free energy is +22 kJ/mol by ωB97M-V at 1 mol/L, from three waters round each.", "ωB97M-V": 61.3, "PBE0-D3(BJ)": 56.4, "r²SCAN-D4": 56.7, "LC-ωPBE-D3(BJ)": 60.3, "ωB97M-V in C-PCM": 61.5}, {"member": "HBr", "note": "Direct. Its zero leaves out the coming together of Br⁻ and H₃O⁺ from a dilute bath, whose free energy is +25 kJ/mol by ωB97M-V at 1 mol/L, from three waters round each.", "ωB97M-V": 73.6, "PBE0-D3(BJ)": 66.6, "r²SCAN-D4": 66.5, "LC-ωPBE-D3(BJ)": 72.4, "ωB97M-V in C-PCM": 75.6}, {"member": "H₂O₂, as an oxidant", "note": "Oxidation in several steps. Its record lists a doubt.", "ωB97M-V": 156.7, "PBE0-D3(BJ)": 129.9, "r²SCAN-D4": 85.2, "LC-ωPBE-D3(BJ)": 183.7, "ωB97M-V in C-PCM": 154.4}, {"member": "Br₂, as an oxidant", "note": "Oxidation in several steps. Its record lists a doubt.", "ωB97M-V": 31.2, "PBE0-D3(BJ)": 26.5, "r²SCAN-D4": 32.7, "LC-ωPBE-D3(BJ)": 38.9, "ωB97M-V in C-PCM": 41.1}], "agreement": {"margin": 4.0, "all methods": {"on_each_member's_sign": {"agree": 9, "disagree": 0}, "on_each_pair's_order": {"agree": 32, "disagree": 2, "too_close_to_tell": 2}}, "PBE0-D3(BJ) against ωB97M-V": {"on_each_member's_sign": {"agree": 9, "disagree": 0}, "on_each_pair's_order": {"agree": 35, "disagree": 0, "too_close_to_tell": 1}, "mean_difference": -7.51, "mean_absolute_difference_as_percent_of_the_mean_size": 11.7, "mean_absolute_difference_in_changes_between_members_as_percent_of_their_mean_size": 21.8}, "r²SCAN-D4 against ωB97M-V": {"on_each_member's_sign": {"agree": 9, "disagree": 0}, "on_each_pair's_order": {"agree": 33, "disagree": 1, "too_close_to_tell": 2}, "mean_difference": -15.1, "mean_absolute_difference_as_percent_of_the_mean_size": 20.3, "mean_absolute_difference_in_changes_between_members_as_percent_of_their_mean_size": 49.9}, "LC-ωPBE-D3(BJ) against ωB97M-V": {"on_each_member's_sign": {"agree": 9, "disagree": 0}, "on_each_pair's_order": {"agree": 35, "disagree": 0, "too_close_to_tell": 1}, "mean_difference": 4.8, "mean_absolute_difference_as_percent_of_the_mean_size": 7.1, "mean_absolute_difference_in_changes_between_members_as_percent_of_their_mean_size": 21.5}, "ωB97M-V in C-PCM against ωB97M-V": {"on_each_member's_sign": {"agree": 9, "disagree": 0}, "on_each_pair's_order": {"agree": 34, "disagree": 1, "too_close_to_tell": 1}, "mean_difference": -0.622, "mean_absolute_difference_as_percent_of_the_mean_size": 4.9, "mean_absolute_difference_in_changes_between_members_as_percent_of_their_mean_size": 14.7}}}, {"quantity": "the path's highest free energy above the separate reactants at 25 °C, in kJ/mol", "methods_and_checks": ["Each cluster is a free molecule, whose name gives the bond that breaks after a dash, or as atoms 1 and 2 of its SMILES, and one step's rate isn't a film's etch rate. The functionals' values are def2-TZVPD single points by PySCF 2.15.1, in SMD water unless another continuum is named, on B3LYP-D4's structures, which a learned potential proposed, and with B3LYP-D4's vibrations. Any CCSD(T) is Psi4 1.11's DLPNO, with MP2's correction to the basis limit and ωB97M-V's solvation. The separate reactants are the cluster alone, and the etchant with its waters, each at 1 mol/L but for water, which is pure. Every method's barrier is along the path whose top is the lowest found by ωB97M-V, though it may start from a minimum beside that path, and every method's highest free energy is on that same path, which needn't be the lowest by the other methods. These calculations missed their check against measurements. ωB97M-V's barriers are 13 kJ/mol (17%) off on average for molecules in water, and order 49 of 53 clearly different pairs rightly, but its differences are about as far off as the measured ones are large. Against films' etch rates it's 27 kJ/mol (30%) off for Si, Ge and their compounds, and 44 (54%) too low for metals' oxides. It orders only 24 of 35 clear pairs of films rightly, and wrongly makes nitride faster than silica in dilute HF, and Ge slower than Si in H₂O₂.", {"for": ["OH⁻", "H₃O⁺ (hydrolysis)"], "about": "Water's own path also runs in such a bath, so a barrier above water's doesn't mean that this etchant slows the step."}, {"for": ["H₃O⁺ (hydrolysis)"], "about": "H₃O⁺ has to stay beside the bond, and one of its own few waters attacks, so its barrier is probably higher than in a bath. "}, {"for": ["HCl", "HBr"], "about": "The etchant's parts start together, and the cost of bringing them together from a dilute bath is left out."}, {"for": ["H₂O₂, as an oxidant"], "about": "In our oxidations by peroxides, ωB97M-V is on average 14 kJ/mol (about 12% of the barrier) above CCSD(T) at 100 highest saddles whose O–O is over 1.7 Å, by up to 49, but on average level with it at 292 shorter ones. So a barrier with a long O–O is probably too high, and its choice between two mechanisms with unlike O–O lengths is unreliable."}, {"for": ["H₂O₂, as an oxidant", "Br₂, as an oxidant"], "about": "The products' complex is the lowest oxidised form that was found, which may lie further steps beyond the last saddle."}], "members": [{"member": "water", "ωB97M-V": 92.7, "PBE0-D3(BJ)": 82.9, "r²SCAN-D4": 77.3, "LC-ωPBE-D3(BJ)": 94.1, "ωB97M-V in C-PCM": 90.8}, {"member": "OH⁻", "ωB97M-V": 40.3, "PBE0-D3(BJ)": 48.6, "r²SCAN-D4": 43.6, "LC-ωPBE-D3(BJ)": 50.6, "ωB97M-V in C-PCM": 29.3}, {"member": "H₃O⁺ (hydrolysis)", "ωB97M-V": 104.6, "PBE0-D3(BJ)": 96.4, "r²SCAN-D4": 90.2, "LC-ωPBE-D3(BJ)": 105.2, "ωB97M-V in C-PCM": 103.0}, {"member": "HF", "ωB97M-V": 72.0, "PBE0-D3(BJ)": 67.1, "r²SCAN-D4": 61.1, "LC-ωPBE-D3(BJ)": 71.4, "ωB97M-V in C-PCM": 74.8}, {"member": "H₃PO₄", "ωB97M-V": 86.2, "PBE0-D3(BJ)": 76.6, "r²SCAN-D4": 68.9, "LC-ωPBE-D3(BJ)": 85.2, "ωB97M-V in C-PCM": 82.5}, {"member": "HCl", "ωB97M-V": 61.3, "PBE0-D3(BJ)": 56.4, "r²SCAN-D4": 56.7, "LC-ωPBE-D3(BJ)": 60.3, "ωB97M-V in C-PCM": 61.5}, {"member": "HBr", "ωB97M-V": 73.6, "PBE0-D3(BJ)": 66.6, "r²SCAN-D4": 66.5, "LC-ωPBE-D3(BJ)": 72.4, "ωB97M-V in C-PCM": 75.6}, {"member": "H₂O₂, as an oxidant", "ωB97M-V": 156.7, "PBE0-D3(BJ)": 129.9, "r²SCAN-D4": 85.2, "LC-ωPBE-D3(BJ)": 183.7, "ωB97M-V in C-PCM": 154.4}, {"member": "Br₂, as an oxidant", "ωB97M-V": 31.2, "PBE0-D3(BJ)": 26.5, "r²SCAN-D4": 32.7, "LC-ωPBE-D3(BJ)": 38.9, "ωB97M-V in C-PCM": 41.1}], "agreement": {"margin": 4.0, "all methods": {"on_each_member's_sign": {"agree": 9, "disagree": 0}, "on_each_pair's_order": {"agree": 32, "disagree": 2, "too_close_to_tell": 2}}, "PBE0-D3(BJ) against ωB97M-V": {"on_each_member's_sign": {"agree": 9, "disagree": 0}, "on_each_pair's_order": {"agree": 35, "disagree": 0, "too_close_to_tell": 1}, "mean_difference": -7.51, "mean_absolute_difference_as_percent_of_the_mean_size": 11.7, "mean_absolute_difference_in_changes_between_members_as_percent_of_their_mean_size": 21.8}, "r²SCAN-D4 against ωB97M-V": {"on_each_member's_sign": {"agree": 9, "disagree": 0}, "on_each_pair's_order": {"agree": 33, "disagree": 1, "too_close_to_tell": 2}, "mean_difference": -15.2, "mean_absolute_difference_as_percent_of_the_mean_size": 20.3, "mean_absolute_difference_in_changes_between_members_as_percent_of_their_mean_size": 49.8}, "LC-ωPBE-D3(BJ) against ωB97M-V": {"on_each_member's_sign": {"agree": 9, "disagree": 0}, "on_each_pair's_order": {"agree": 35, "disagree": 0, "too_close_to_tell": 1}, "mean_difference": 4.8, "mean_absolute_difference_as_percent_of_the_mean_size": 7.1, "mean_absolute_difference_in_changes_between_members_as_percent_of_their_mean_size": 21.5}, "ωB97M-V in C-PCM against ωB97M-V": {"on_each_member's_sign": {"agree": 9, "disagree": 0}, "on_each_pair's_order": {"agree": 34, "disagree": 1, "too_close_to_tell": 1}, "mean_difference": -0.622, "mean_absolute_difference_as_percent_of_the_mean_size": 4.9, "mean_absolute_difference_in_changes_between_members_as_percent_of_their_mean_size": 14.7}}}, {"quantity": "the free energy of the whole reaction with the neutral reagent, between separate molecules with no explicit water at 25 °C, in kJ/mol", "methods_and_checks": ["Each cluster is a free molecule, whose name gives the bond that breaks after a dash, or as atoms 1 and 2 of its SMILES, and one step's rate isn't a film's etch rate. The functionals' values are def2-TZVPD single points by PySCF 2.15.1, in SMD water unless another continuum is named, on B3LYP-D4's structures, which a learned potential proposed, and with B3LYP-D4's vibrations. Any CCSD(T) is Psi4 1.11's DLPNO, with MP2's correction to the basis limit and ωB97M-V's solvation. The separate reactants are the cluster alone, and the etchant with its waters, each at 1 mol/L but for water, which is pure.", "Against eight measured equilibria, ωB97M-V's net reactions are 28 kJ/mol (109%) too favourable for the four in which HF replaces a borate's OH, and 6 (47%) off on average for the rest.", {"for": ["HF"], "about": "Against the NBS tables (Wagman et al., J. Phys. Chem. Ref. Data 11, Suppl. 2, 1982), ωB97M-V in SMD hydrates a lone HF 14 kJ/mol (43%) too weakly, and a water 4 kJ/mol (16%) too strongly, which by itself makes the side with HF too high."}], "members": [{"member": "water", "ωB97M-V": 7.0, "PBE0-D3(BJ)": 15.7, "r²SCAN-D4": 8.8, "LC-ωPBE-D3(BJ)": 9.9, "CCSD(T)": 10.9, "ωB97M-V in C-PCM": 5.1}, {"member": "HF", "ωB97M-V": -23.8, "PBE0-D3(BJ)": -13.1, "r²SCAN-D4": -22.8, "LC-ωPBE-D3(BJ)": -20.6, "CCSD(T)": -16.2, "ωB97M-V in C-PCM": -21.9}, {"member": "H₃PO₄", "ωB97M-V": 0.7, "PBE0-D3(BJ)": 8.9, "r²SCAN-D4": 4.1, "LC-ωPBE-D3(BJ)": 2.7, "CCSD(T)": 3.7, "ωB97M-V in C-PCM": 3.2}, {"member": "HCl", "ωB97M-V": -32.9, "PBE0-D3(BJ)": -28.9, "r²SCAN-D4": -31.1, "LC-ωPBE-D3(BJ)": -28.4, "CCSD(T)": -28.8, "ωB97M-V in C-PCM": -29.2}, {"member": "HBr", "ωB97M-V": -38.9, "PBE0-D3(BJ)": -36.8, "r²SCAN-D4": -37.7, "LC-ωPBE-D3(BJ)": -34.7, "CCSD(T)": -36.3, "ωB97M-V in C-PCM": -35.1}, {"member": "H₂O₂, as an oxidant", "ωB97M-V": -175.1, "PBE0-D3(BJ)": -164.3, "r²SCAN-D4": -169.5, "LC-ωPBE-D3(BJ)": -171.4, "CCSD(T)": -179.4, "ωB97M-V in C-PCM": -171.5}, {"member": "Br₂, as an oxidant", "ωB97M-V": -74.7, "PBE0-D3(BJ)": -72.3, "r²SCAN-D4": -74.1, "LC-ωPBE-D3(BJ)": -71.2, "CCSD(T)": -70.8, "ωB97M-V in C-PCM": -68.7}], "agreement": {"margin": 4.0, "all methods": {"on_each_member's_sign": {"agree": 6, "disagree": 0, "too_close_to_tell": 1}, "on_each_pair's_order": {"agree": 20, "disagree": 0, "too_close_to_tell": 1}}, "PBE0-D3(BJ) against ωB97M-V": {"on_each_member's_sign": {"agree": 6, "disagree": 0, "too_close_to_tell": 1}, "on_each_pair's_order": {"agree": 21, "disagree": 0}, "mean_difference": 6.7, "mean_absolute_difference_as_percent_of_the_mean_size": 13.3, "mean_absolute_difference_in_changes_between_members_as_percent_of_their_mean_size": 6.7}, "r²SCAN-D4 against ωB97M-V": {"on_each_member's_sign": {"agree": 6, "disagree": 0, "too_close_to_tell": 1}, "on_each_pair's_order": {"agree": 21, "disagree": 0}, "mean_difference": 2.2, "mean_absolute_difference_as_percent_of_the_mean_size": 4.4, "mean_absolute_difference_in_changes_between_members_as_percent_of_their_mean_size": 2.9}, "LC-ωPBE-D3(BJ) against ωB97M-V": {"on_each_member's_sign": {"agree": 6, "disagree": 0, "too_close_to_tell": 1}, "on_each_pair's_order": {"agree": 21, "disagree": 0}, "mean_difference": 3.43, "mean_absolute_difference_as_percent_of_the_mean_size": 6.8, "mean_absolute_difference_in_changes_between_members_as_percent_of_their_mean_size": 1.5}, "CCSD(T) against ωB97M-V": {"on_each_member's_sign": {"agree": 6, "disagree": 0, "too_close_to_tell": 1}, "on_each_pair's_order": {"agree": 21, "disagree": 0}, "mean_difference": 2.97, "mean_absolute_difference_as_percent_of_the_mean_size": 8.3, "mean_absolute_difference_in_changes_between_members_as_percent_of_their_mean_size": 5.6}, "ωB97M-V in C-PCM against ωB97M-V": {"on_each_member's_sign": {"agree": 6, "disagree": 0, "too_close_to_tell": 1}, "on_each_pair's_order": {"agree": 20, "disagree": 0, "too_close_to_tell": 1}, "mean_difference": 2.8, "mean_absolute_difference_as_percent_of_the_mean_size": 6.6, "mean_absolute_difference_in_changes_between_members_as_percent_of_their_mean_size": 4.0}}}]}